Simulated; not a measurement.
{"formula": "Ba2PrNbO6", "space_group": "R-3", "property": "Bader charges", "method": {"name": "r²SCAN, with Bader's analysis of the density", "program": "our DFT code", "known_error": "In our tests on ten compounds of lanthanides with 4f in the core, our DFT code's charge on the lanthanide was 0.03 to 0.08 e higher than VASP's, and no other element's differed by more."}, "notes": ["A Bader charge is not an oxidation state: in a salt it's usually smaller, and in an alloy it also counts how the atoms share the space.", "Our own script averages the atoms' charges, and gives any maximum of the density on a bond between two like atoms of a non-metal or metalloid to those atoms.", "The remaining notes are on the crystal's structure and ground state.", "Pr is calculated as trivalent, with its 4f electrons held in the core, so their moment and levels are left out. Its PAW file is pslibrary's, regenerated with an added f projector that was set by agreement with VASP.", "The gap in r²SCAN is usually too narrow, but the 4f levels that are left out, above all Pr's and Tb's, can really lie inside a wide gap, and make the real one narrower still."], "values": {"mean_charges_e": {"Ba": 1.58, "Pr": 2.17, "Nb": 2.87, "O": -1.37}, "mean_basin_volumes_Å3": {"Ba": 23.6, "Pr": 16.6, "Nb": 8.9, "O": 14.6}}, "structure": {"cell": {"a": 6.133, "c": 14.796}, "sites": [["Ba", "6c", 0, 0, 0.252], ["Pr", "3a", 0, 0, 0], ["Nb", "3b", 0, 0, 0.5], ["O", "18f", 0.0319, 0.458, 0.2444]], "relaxed_in": "r²SCAN", "starting_structure": "a calculated one from the Materials Project"}, "ground_state": {"method": "r²SCAN", "program": "our DFT code", "energy_above_hull_meV_per_atom": 0, "magnetic_order_without_4f_moments": "none"}, "run_times": {"this_property": ["Our DFT code, r²SCAN single point with Bader charges (10 atoms, 6×6×6 k-mesh): 16 s on 4 vCPUs (AMD EPYC)."]}}